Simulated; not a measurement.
{"formula": "Y3RhGa5", "space_group": "P-62m", "property": "electric field gradients and quadrupole couplings", "method": {"name": "r²SCAN", "program": "dft", "known_error": "In our tests on 74 crystals, 83 quadrupole couplings of various elements lay typically 10% from the measured ones, and within 25% four times in five, though small ones can be far off."}, "notes": ["The gradients are for atoms at rest. Vzz is the tensor's principal value of largest size. A coupling is the size of eQVzz/h, for the isotope's tabulated quadrupole moment Q (Stone, IAEA, INDC(NDS)-0833, 2021). A site's number counts its element's sites in the structure's order."], "caution": "Some of these results are doubtful; see the notes after them.", "structure": {"cell": {"a": 6.894, "c": 4.29}, "sites": [["Y", "3f", 0.4118, 0, 0], ["Rh", "1a", 0, 0, 0], ["Ga", "2d", "1/3", "2/3", 0.5], ["Ga", "3g", 0.7651, 0, 0.5]], "relaxed_in": "r²SCAN", "starting_structure": "a guess, made by putting other elements into another crystal's structure, and relaxing or resizing it with learned potentials"}, "values": {"sites": {"Y": {"Vzz_1e21_V_per_m2": -3.95, "asymmetry": 0.5}, "Rh": {"Vzz_1e21_V_per_m2": -0.85, "asymmetry": 0.0}, "Ga1": {"Vzz_1e21_V_per_m2": -8.92, "asymmetry": 0.0, "Vzz_axis": "along c", "isotope": "69Ga", "quadrupole_coupling_size_MHz": 36.9, "highest_NQR_line_MHz": 18.4}, "Ga2": {"Vzz_1e21_V_per_m2": -7.71, "asymmetry": 0.01, "Vzz_axis": "along c", "isotope": "69Ga", "quadrupole_coupling_size_MHz": 31.9, "highest_NQR_line_MHz": 15.9}}}, "ground_state": {"method": "r²SCAN", "program": "dft", "energy_above_hull_meV_per_atom": 0, "magnetic_order": "none"}, "notes_on_the_results": {"notes": ["By Löwdin's projections, Ga1's p orbital along the axis of Vzz holds 0.99 electrons, and the two across it 0.75 each on average; Ga2's p orbital along the axis of Vzz holds 0.92 electrons, and the two across it 0.69 each on average. These counts move charge from anions to cations, so they compare only between sites with like neighbours, and to about 0.03 electron. In our tests such counts followed large changes of a gradient, but not always those of about 10%.", "At Y and Rh, a coarser mesh of k-points may change the gradient by up to a quarter, or by 0.04 × 10²¹ V/m² where it is small."]}, "run_times": {"this_property": ["r²SCAN single point with electric field gradients (9 atoms, 2,736 k-points): 20 s on 16 vCPUs (AMD EPYC).", "r²SCAN single point with electric field gradients (9 atoms, 1,215 k-points): 38 s on 4 vCPUs (AMD EPYC).", "r²SCAN single point (9 atoms, 588 k-points): 32 s on 4 vCPUs (AMD EPYC).", "Together these used 10 vCPU-minutes."]}}